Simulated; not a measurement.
{"formula": "CaMg4Si2", "space_group": "P4_2/mnm", "property": "optical response and colour of a metal", "method": {"name": "r²SCAN", "program": "dft", "known_error": "In our tests on 21 metals, its reflectance near 633 nm missed the measured one by 4 percentage points in the median, but by 19 to 28 in copper, TiN and AuAl₂, and in an earlier test by 38 in VN."}, "notes": ["The spectrum is that of independent particles, without local fields or spin–orbit coupling. The free electrons' damping isn't calculated, but taken as 0.1 eV. The transitions between bands are smeared by 0.1 eV, and their lifetimes, which would smooth peaks and dips, are left out.", "A reflectance is a flat surface's at normal incidence, and the colour is that of its mirror reflection in daylight. They and ε are means over polarisations. The film is free-standing and has that mean ε, and the sunlight is AM1.5G. The sphere is far smaller than the wavelength, and a value for a range is a mean over photon energy. The dip is the lowest clear local minimum from 390 to 750 nm, and its place is only rough.", "The lowest plasmon is taken as the first energy at which ε₁ rises through zero with an ε₂ under 2, or under 5 if that zero is sharp. The strongest peak of energy loss can lie far higher. Over 8 eV ε₁ often grazes zero, so the plasmon can be many eV wide, and another zero could have counted. Its energy hasn't been tested against measurement."], "structure": {"cell": {"a": 8.43, "c": 4.258}, "sites": [["Ca", "2a", 0, 0, 0], ["Mg", "8i", 0.1646, 0.5907, 0], ["Si", "4f", 0.2925, 0.2925, 0]], "relaxed_in": "r²SCAN", "starting_structure": "a calculated one from the Alexandria database"}, "values": {"unscreened_plasma_energy_of_free_electrons_eV": 3.02, "least_unscreened_plasma_energy_over_polarisations_eV": 2.69, "polarisation_of_plasmon_and_onset": "across c", "lowest_plasmon_eV": 12.95, "interband_onset_eV": null, "reflectance_percent": {"450 nm": 56, "550 nm": 59, "633 nm": 56, "650 nm": 55}, "permittivity_at_633_nm": {"ε1": 8.2, "ε2": 28}, "dip_in_reflectance": {"wavelength_nm": 410, "reflectance_percent": 55}, "interband_ε2": {"0.5 eV": 38, "0.75 eV": 24, "1 eV": 17, "1.25 eV": 20, "1.5 eV": 20, "2 eV": 29, "3 eV": 17, "5 eV": 4.7}, "colour_CIELAB": {"L*": 81, "a*": 0, "b*": 2, "C*": 2}, "sunlight_absorbed_by_an_opaque_piece_percent": 46, "daylight_through_a_10_nm_film_percent": 18, "width_of_hyperbolic_range_eV": 0.0, "absorption_of_a_small_sphere_in_water_um2_per_um3": {"400 to 700 nm": 12, "700 to 1350 nm": 4.4}, "mean_interband_ε2_from_800_to_2500_nm": 22}, "ground_state": {"method": "r²SCAN", "program": "dft", "energy_above_hull_meV_per_atom": 66, "magnetic_order": "none"}, "notes_on_the_results": {"notes": ["The free electrons' plasma energy is 3.02 eV (3.2 across c and 2.7 along c). The plasmon is given for light polarised across c, where the crystal conducts best. That polarisation's ε₁ first rises through zero at 0.89 eV, but with an ε₂ of 25 that is too damped to count as a plasmon. The lowest zero that is sharp, or has little loss, is the plasmon at 12.95 eV.", "Up to 8 eV, the mean ε₂ of the transitions between bands has a local peak of 29 at 2.0 eV. For light polarised across c, the ε₂ of the transitions between bands is already over 1 at 0.3 eV, the lowest energy that is looked at, so no onset is given. A clear window, in which it stays under 1 just above the plasmon, is looked for only where the plasmon lies under 5 eV.", "At 633 nm, depending on the polarisation, it reflects 59% across c and 52% along c, a contrast of 7 points.", "The absorption of a small sphere of it in water has no strong, clear peak between 0.5 and 5 eV, but rises to 102 μm² per μm³ by 5 eV. The sphere's plasmon needs ε₁ near −3.5 and a small ε₂.", "From 2.02 eV to 2.82 eV, ε₁ is negative for one polarisation and positive for another, and that is the widest of several such stretches. But to count as hyperbolic it has to be larger in size than ε₂ in both, and no such range is 0.05 eV wide. Within that stretch it comes nearest at 2.40 eV, where ε is −4.6 + 19i across c and 5.0 + 23i along c."]}, "run_times": {"this_property": ["r²SCAN single point with independent-particle optics (14 atoms, 192 k-points, 96-point k-mesh for the optics, 156 bands, k·p interpolation between the k-points): 79 s on 4 vCPUs (Intel Xeon)."]}}